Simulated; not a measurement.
{"formula": "HfPd2", "space_group": "I4/mmm", "property": "plasma frequency and Fermi velocity", "method": {"name": "r²SCAN", "program": "The DFT code and BoltzTraP2 26.3.1", "known_error": "In our tests on 28 metals, its plasma frequencies missed the measured ones by 13% in the median and were mostly too high, most of all in the magnets Fe and FeSn, at 1.7 and 2.6 times the measured."}, "notes": ["BoltzTraP2 interpolated the bands from 338 irreducible k-points. The sums over the Fermi surface are at 300 K, without spin–orbit coupling. The plasma frequency is Drude's, unscreened. All electrons are taken to have one mean free path λ, which isn't calculated. Correlations that make electrons heavier are left out."], "values": {"plasma_frequency_eV": 4.82, "rms_fermi_velocity_1e5_m_per_s": 5.04, "resistivity_times_mean_free_path_1e-16_ohm_m2": 11.8, "lowest_plasma_frequency_eV": 4.03, "highest_plasma_frequency_eV": 5.18, "resistivity_times_mean_free_path_along_best_axis_1e-16_ohm_m2": 10.6, "resistivity_times_mean_free_path_along_worst_axis_1e-16_ohm_m2": 15.2}, "structure": {"cell": {"a": 3.405, "c": 8.713}, "sites": [["Hf", "2a", 0, 0, 0], ["Pd", "4e", 0, 0, 0.3387]], "relaxed_in": "r²SCAN", "starting_structure": "a calculated one from the Materials Project"}, "ground_state": {"method": "r²SCAN", "program": "dft", "energy_above_hull_meV_per_atom": 9, "magnetic_order": "none"}, "notes_on_the_results": {"notes": ["The plasma frequency is 5.18 eV in the ab plane and 4.03 along c, with a root mean square of 4.82. On their own k-mesh, these sums have 0.59 states per eV and atom at the Fermi level.", "The resistivity times λ is 10.6 × 10⁻¹⁶ Ω m² in the ab plane and 15.2 along c, with a harmonic mean of 11.8."]}, "run_times": {"this_property": ["r²SCAN single point with band energies, 3 runs (3 atoms, 864 k-points): from 8 s (bands at 153 k-points) to 12 s (bands at 338 k-points) on 4 vCPUs (AMD EPYC), summing to 30 s.", "BoltzTraP2, band interpolation and Boltzmann transport, 2 runs (3 atoms, 2 bands): 7 s (153 irreducible k-points) and 8 s (338 irreducible k-points) on 4 vCPUs (AMD EPYC).", "Together these used 3.0 vCPU-minutes."]}}